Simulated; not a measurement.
{"formula": "CrRuPt2", "space_group": "P4/mmm", "property": "magnetocrystalline anisotropy and orbital moments", "method": {"name": "r²SCAN with spin–orbit coupling, in the projected form, by second variation, summed by tetrahedra", "program": "dft", "known_error": "On 20 ferromagnetic metals in our tests, given their measured structures and orders, it had the measured easy direction for 16 and the anisotropy constant within a factor of two for 10, but another order can reverse its sign. r²SCAN has no unique form for spins that can tilt. On 60 random magnets with small cells, in the DFT code but with smearing, older PAW data and coarser k-meshes, the spin–orbit part in its multicollinear form, which we trust less, differed from the projected form's by a median of 21%, and had the other sign for 6. In the projected form, second variation came within 10% of self-consistent runs for 56 of the 58 of those that had both."}, "notes": ["The anisotropy field is 2K/M, the magnetic hardness is √(K/μ₀M²), and the bound on the energy product is for a coercivity as large as that field.", "The anisotropy is for 0 K, and includes the dipolar energy. We haven't tested the orbital moments against measurements.", "The remaining notes are on the crystal's structure and ground state.", "r²SCAN puts the magnetic metals Cr, Fe and Co too low in energy beside many of their compounds, so one that has been made can seem unstable, most of all where that element is among its competing phases.", "The magnetic orders were compared without spin–orbit coupling, which is strong on Ru, and can change which is lowest.", "r²SCAN can give a metal moments that are too large, or that the real one lacks, and can choose the wrong order."], "caution": "Some of these results are doubtful; see the notes after them.", "structure": {"cell": {"a": 3.838, "c": 3.878}, "sites": [["Cr", "1a", 0, 0, 0], ["Ru", "1c", 0.5, 0.5, 0], ["Pt", "2e", 0, 0.5, 0.5]], "relaxed_in": "r²SCAN", "starting_structure": "a calculated one from the Alexandria database"}, "values": {"anisotropy_constant_MJ_per_m3": 0.51, "anisotropy_energy_meV_per_magnetic_atom": 0.18, "easy_axis": "c", "direction_is_clear_of_the_k_point_error": true, "anisotropy_field_T": 3.9, "magnetic_hardness_parameter": 2.41, "bound_on_the_energy_product_kJ_per_m3": 22, "spin_magnetisation_T": 0.33, "orbital_moments_μB": {"spins along c": {"Cr": 0.042, "Ru": 0.102, "Pt": 0.053}, "spins along [110]": {"Cr": 0.059, "Ru": 0.1, "Pt": 0.054}}}, "ground_state": {"method": "r²SCAN", "program": "dft", "energy_above_hull_meV_per_atom": 126, "magnetic_order": "ferrimagnetic"}, "notes_on_the_results": {"notes": ["Spin–orbit coupling is added to the collinear state by second variation. In r²SCAN the spin moments within atomic spheres are Cr 2.81, Ru −0.92, Pt −0.15 μB. The magnetic atoms are taken to be those of Cr.", "The easy axis is c. Spins at right angles to it, along [110], cost 0.183 meV per magnetic atom more, so K = 0.51 MJ/m³, to within about 0.25 from the k-points and how they are summed.", "In meV per magnetic atom, the energy along [110] less that along c is made of −0.026 from spin–orbit coupling in second variation with smearing, +0.178 from removing the smearing and +0.031 from the dipolar fields between the atoms (without a sample's shape). Half the change in each element's spin–orbit energy is Cr +0.013, Ru −0.304, Pt +0.394. That splits what two elements cause together equally between them, and would add up to the first part if second order were exact. Here the shares add up to +0.104, which is far from it, so they are at best a rough guide to which element causes the anisotropy.", "Orbital moments are means over a site's atoms, projected on orthogonalised (Löwdin) atomic orbitals, in second variation, and positive where parallel to the atom's spin.", "The elements' parts nearly cancel, so second variation may be far off a self-consistent result.", "The dipolar part is summed over the spin density of the run without spin–orbit coupling. It leaves out each atom's field on itself, taking an atom to be all the points that lie nearest to it.", "In its projected form, r²SCAN sees the spin density only along the direction that is being tested, so a tilt of the spins away from that direction has no exchange field.", "By the DFT code's own check, second variation's spin–orbit part may be off even in sign, through terms of higher order in the coupling or too coarse a k-mesh.", "The finest k-mesh has 18,522 points. The directions' energies are summed on it by tetrahedra, which have no smearing but converge more slowly with the k-mesh. The density, the spin and orbital moments and the elements' shares have a Gaussian smearing of 0.1 eV. The PAW data and the cutoff, of 627 eV, are the defaults of the DFT code."]}, "run_times": {"this_property": ["r²SCAN single point (4 atoms, 686 k-points, spin-polarised): 9 s on 4 vCPUs (Intel Xeon).", "NumPy and SciPy, dipolar sum over the spin density: 1 s on 4 vCPUs (Intel Xeon).", "r²SCAN single point with force-theorem magnetic anisotropy, continued from the converged state, 2 runs (4 atoms, 686 k-points, spin-polarised): 80 s (5,488-point k-mesh for the non-self-consistent bands) and 2.8 min (18,522-point k-mesh for the non-self-consistent bands) on 4 vCPUs (Intel Xeon).", "Together these used 17 vCPU-minutes."]}}